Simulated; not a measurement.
{"formula": "V4ZnAsN2", "space_group": "P-6m2", "property": "plasma frequency and Fermi velocity", "method": {"name": "r²SCAN", "program": "The DFT code and BoltzTraP2 26.3.1", "known_error": "In our tests on 28 metals, its plasma frequencies missed the measured ones by 13% in the median and were mostly too high, most of all in the magnets Fe and FeSn, at 1.7 and 2.6 times the measured."}, "notes": ["BoltzTraP2 interpolated the bands from 623 irreducible k-points. The sums over the Fermi surface are at 300 K, without spin–orbit coupling. The plasma frequency is Drude's, unscreened. All electrons are taken to have one mean free path λ, which isn't calculated. Correlations that make electrons heavier are left out.", "These are the figures of the magnetic order that is given, and can change much with that order.", "The remaining notes are on the crystal's structure and ground state.", "r²SCAN can give a metal moments that are too large, or that the real one lacks, and can choose the wrong order."], "caution": "The crystal's structure or ground state is in some doubt; see the notes after the results.", "values": {"plasma_frequency_eV": 2.29, "rms_fermi_velocity_1e5_m_per_s": 2.08, "resistivity_times_mean_free_path_1e-16_ohm_m2": 21.1, "lowest_plasma_frequency_eV": 1.46, "highest_plasma_frequency_eV": 2.61, "resistivity_times_mean_free_path_along_best_axis_1e-16_ohm_m2": 16.6, "resistivity_times_mean_free_path_along_worst_axis_1e-16_ohm_m2": 45.7}, "structure": {"cell": {"a": 2.973, "c": 12.23}, "sites": [["V", "2g", 0, 0, 0.3471], ["V", "2h", "1/3", "2/3", 0.1737], ["Zn", "1a", 0, 0, 0], ["As", "1d", "1/3", "2/3", 0.5], ["N", "2i", "2/3", "1/3", 0.258]], "relaxed_in": "r²SCAN", "starting_structure": "a calculated one from the Open Quantum Materials Database"}, "ground_state": {"method": "r²SCAN", "program": "dft", "energy_above_hull_meV_per_atom": 141, "magnetic_order": "antiferromagnetic"}, "notes_on_the_results": {"notes": ["The plasma frequency is 2.61 eV in the ab plane and 1.46 along c, with a root mean square of 2.29. On their own k-mesh, these sums have 0.54 states per eV and atom at the Fermi level.", "The resistivity times λ is 16.6 × 10⁻¹⁶ Ω m² in the ab plane and 45.7 along c, with a harmonic mean of 21.1.", "The remaining notes are on the crystal's structure and ground state.", "In its magnetic order, a distortion strains the crystal by up to 0.4%, which is averaged out in the structure that is given."]}, "run_times": {"this_property": ["r²SCAN single point with band energies, 5 runs (16 atoms, 648 k-points, spin-polarised): from 42 s (bands at 98 k-points) to 2.2 min (bands at 320 k-points) on 16 vCPUs, summing to 7.5 min.", "BoltzTraP2, band interpolation and Boltzmann transport, 3 runs (16 atoms, 16 bands): from 5 s (98 irreducible k-points) to 7 s (623 irreducible k-points) on 4 vCPUs (Intel Xeon), summing to 17 s.", "Together these used 2.0 vCPU-hours."]}}